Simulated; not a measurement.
{"formula": "K2AgSnCl8", "space_group": "P-1", "property": "refractive index and optical absorption", "method": {"name": "r²SCAN+rVV10 by independent particles, moved to HSE06's gap, without excitons, local fields, phonons or spin–orbit coupling", "program": "dft", "known_error": "We have no test on magnets, and in our tests on 54 other crystals with direct gaps over 1.2 eV, it missed the refractive index measured below the gap by 3% on average."}, "notes": ["The onsets share the error of HSE06's gap. We have no test on such magnets, and in our tests on 44 magnetic insulators of 3d metals HSE06 missed the measured gap by 0.7 eV on average.", "The remaining notes are on the crystal's structure and ground state.", "Without a U, the gap in r²SCAN+rVV10 of a compound with moments on an open d shell can be several times too narrow.", "r²SCAN+rVV10 can choose the wrong magnetic order, or give one to a crystal that really has none."], "caution": "Some of these results are doubtful; see the notes after them.", "values": {"refractive_index_at_long_wavelengths": 1.82, "electronic_permittivity": 3.33, "refractive_index_at_589_nm": 1.88, "refractive_index_at_589_nm_by_polarisation": {"at 48° from c": 1.72, "at 41° from b": 1.91, "at 51° from b": 2.01}, "birefringence_at_long_wavelengths": 0.187, "birefringence_at_589_nm": 0.296, "abbe_number": null, "onset_of_direct_absorption_at_1_per_μm_eV": 1.67, "onset_above_band_gap_eV": 0.05, "onset_of_direct_absorption_at_10_per_μm_eV": 1.69, "direct_absorption_at_589_nm_per_μm": 2.1, "efficiency_of_an_ideal_solar_cell_0.5_μm_thick_by_direct_absorption_percent": 21.6}, "structure": {"cell": {"a": 6.52, "b": 7.212, "c": 7.966, "alpha": 77.68, "beta": 76.35, "gamma": 71.51}, "sites": [["K", "2i", 0.4041, 0.3642, 0.2873], ["Ag", "1a", 0, 0, 0], ["Sn", "1b", 0, 0, 0.5], ["Cl", "2i", 0.2514, 0.0163, 0.2091], ["Cl", "2i", 0.1733, 0.6479, 0.5642], ["Cl", "2i", 0.2527, 0.0769, 0.6387], ["Cl", "2i", 0.1851, 0.6579, 1.0073]], "relaxed_in": "r²SCAN+rVV10", "starting_structure": "a calculated one from the Alexandria database"}, "ground_state": {"method": "r²SCAN+rVV10", "program": "dft", "energy_above_hull_meV_per_atom": 68, "magnetic_order": "antiferromagnetic"}, "notes_on_the_results": {"notes": ["Every transition is moved up by 0.97 eV, which makes the least direct gap 1.67 eV, as in HSE06. The band gap in HSE06 is 1.62 eV, and without phonons nothing is absorbed between the two.", "The transition across r²SCAN+rVV10's least direct gap is weak: its Kane energy 2|p|²/m is 0.02 eV, as a mean over polarisations. No transition at that point up to 3.0 eV higher has a mean Kane energy of 1 eV. But absorption is strong just above that gap, so the transition across the least direct gap doesn't describe the edge.", "Some polarisation reaches 1 per μm at 1.67 eV, and at 2.55 eV all of them do, a spread of 0.87 eV. The first polarisation lies along c and the last at 34° from c, 33° apart. In between, the strongest absorption falls back to 0.00 per μm, at 1.82 eV.", "Up to 9 eV, the mean ε₂, smoothed by 0.1 eV, has peaks of 1.6 at 3.5 eV, 1.2 at 4.2 eV, 0.74 at 5.2 eV and 3.5 at 7.7 eV.", "Light of 589 nm lies above the direct gap, so the index there is the real part of a complex one, which we haven't tested and which can change fast with the wavelength. The mean index doesn't rise from 656 nm to 486, where it is 1.91 and 1.90, so it has no Abbe number.", "Sunlight (AM1.5G) offers 24.7 mA/cm² above the band gap of 1.62 eV, of which a film 500 nm thick on a mirror, with no reflection at its front, absorbs 17.8 by direct transitions. With only the radiative loss of a perfect absorber with that gap, a film's efficiency would be 21.6%. That is as uncertain as the absorption near the edge.", "The shift exceeds the gap that it corrects, so the strength of the absorption near the edge is uncertain. Where that absorption is strong, the index is uncertain too, even at long wavelengths. In a magnet one shift for all transitions is crude, and those within an ion's own shell, which colour many such crystals, are missing.", "The remaining notes are on the crystal's structure and ground state.", "The crystal's relaxation moved far from the starting structure."]}, "run_times": {"this_property": ["HSE06 single point with band energies (24 atoms, 12 k-points, bands at 7 k-points, spin-polarised): 56 s on 32 vCPUs (Intel Xeon).", "r²SCAN+rVV10 single point with independent-particle optics (24 atoms, 60 k-points, 228 bands, k·p interpolation between the k-points, spin-polarised): 3.5 min on 16 vCPUs (Intel Xeon).", "r²SCAN+rVV10 single point with independent-particle optics (24 atoms, 60 k-points, 1 k-point for the optics, 38 empty bands, spin-polarised): 2.2 min on 16 vCPUs (Intel Xeon).", "Together these used 2.0 vCPU-hours."]}}